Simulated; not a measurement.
{"formula": "Tb2Ni2Zn", "space_group": "Immm", "property": "surface energy and work function", "of": {"face": "(0 1 1)", "termination": "half a plane of Zn, with Ni at 1.19 Å beneath it as cut"}, "method": {"name": "r²SCAN on a slab", "program": "our DFT code", "known_error": "In our r²SCAN tests, work functions were 0.2 eV too low on average and up to 0.7 (37 faces of 16 crystals), and five elements' mean surface energies within 21% of measurement; compounds' are untested."}, "notes": ["The slab has no spin, so any moment that Ni would take up at the face is left out.", "The surface stress is rough: in our test on one face of a metal, it went from 0.8 to 1.9 N/m with the mesh and the thickness.", "The cut leaves half of one plane on each side, and a face that ends in a whole plane can have very different values.", "The slab is bare and stoichiometric. A learned potential (PET-OMat) chose its cut and starting positions, from which r²SCAN relaxed it. A reconstruction may have been missed, and no other thickness was tried.", "The remaining notes are on the crystal's structure and ground state.", "Tb is calculated as trivalent, with its 4f electrons held in the core, so their moment and levels are left out. Its PAW file is pslibrary's, regenerated with an added f projector that was set by agreement with VASP."], "caution": "The crystal's structure or ground state is in some doubt; see the notes after the results.", "values": {"surface_energy_J_per_m2": 1.34, "work_function_eV": 3.62, "tensile_surface_stress_averaged_over_directions_N_per_m": 1.4, "outer_atoms_move_out_from_slab_middle_A": {"Zn": -0.22}}, "structure": {"cell": {"a": 4.225, "b": 5.325, "c": 8.07}, "sites": [["Tb", "4i", 0, 0, 0.298], ["Ni", "4g", 0, 0.2677, 0], ["Zn", "2b", 0, 0.5, 0.5]], "relaxed_in": "r²SCAN", "starting_structure": "a calculated one from the Materials Project", "slab": {"atoms": 40, "thickness_A": 17.8, "surface_cell": {"a": 5.28, "b": 7.97, "gamma": 76.3}}}, "ground_state": {"method": "r²SCAN", "program": "our DFT code", "energy_above_hull_meV_per_atom": 0, "magnetic_order_without_4f_moments": "none"}, "notes_on_the_results": {"notes": ["The cut breaks 19.6 Tb–Zn (3.12 to 3.20 Å), 9.8 Ni–Zn (2.55 Å), 9.8 Tb–Ni (2.80 Å), 9.8 Tb–Tb (3.49 Å) and 4.9 Ni–Ni (2.85 Å) bonds per nm², for the two new faces together.", "Another cut of this face gives 1.29 J/m².", "The remaining notes are on the crystal's structure and ground state.", "Learned potentials relaxed some other structures of this formula and put them higher, and DFT didn't calculate them, so one may still be lower."]}, "run_times": {"this_property": ["The learned potential PET-OMat, first guess at the structure, which DFT may not use (5 atoms): 8 s on 4 vCPUs (Intel Xeon).", "The learned potential PET-OMat, screening and relaxations of candidate slabs, 4 runs (at most 112 atoms): from 29 s (1 face) to 1.7 min (12 faces) on 16 vCPUs, summing to 3.1 min.", "Our DFT code, r²SCAN relaxation in a fixed cell, 2 runs (20 atoms, cell with vacuum, 4 steps): 55 s (81 k-points) and 1.8 min (63 k-points) on 4 vCPUs.", "Our DFT code, r²SCAN relaxation in a fixed cell, 3 runs (cell with vacuum): from 53 s (40 atoms, 35 k-points, 4 steps) to 97 s (40 atoms, 28 k-points, 5 steps) on 16 vCPUs, summing to 3.4 min.", "Our DFT code, r²SCAN single point, 5 runs: from 58 s (5 atoms, 2,431 k-points) to 3.5 min (20 atoms, 169 k-points, cell with vacuum) on 4 vCPUs (Intel Xeon), summing to 11 min.", "Our DFT code, r²SCAN single point, 5 runs: from 57 s (20 atoms, 121 k-points, cell with vacuum) to 2.5 min (40 atoms, 66 k-points, cell with vacuum) on 16 vCPUs (Intel Xeon), summing to 7.3 min.", "Together these used 4.6 vCPU-hours.", "These runs were for 5 cuts of its faces together."]}}